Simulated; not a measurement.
{"formula": "Ba5GaBr5", "space_group": "C2/m", "property": "electric field gradients and quadrupole couplings", "method": {"name": "r²SCAN+rVV10", "program": "dft", "known_error": "In our tests on 74 crystals, 83 quadrupole couplings of various elements lay typically 10% from the measured ones, and within 25% four times in five, though small ones can be far off."}, "notes": ["The gradients are for atoms at rest. Vzz is the tensor's principal value of largest size. A coupling is the size of eQVzz/h, for the isotope's tabulated quadrupole moment Q (Stone, IAEA, INDC(NDS)-0833, 2021). A site's number counts its element's sites in the structure's order."], "caution": "Some of these results are doubtful; see the notes after them.", "structure": {"cell": {"a": 15.079, "b": 6.621, "c": 9.544, "beta": 108.67}, "sites": [["Ba", "2a", 0, 0, 0], ["Ba", "4i", 0.3434, 0, 0.6787], ["Ba", "4i", 0.3437, 0, 0.1642], ["Ga", "2b", 0, 0.5, 0], ["Br", "2d", 0, 0.5, 0.5], ["Br", "4i", 0.1725, 0, 0.8342], ["Br", "4i", 0.1787, 0, 0.3392]], "relaxed_in": "r²SCAN+rVV10", "starting_structure": "a calculated one from the Alexandria database"}, "values": {"sites": {"Ba1": {"Vzz_1e21_V_per_m2": -18.9, "asymmetry": 0.06, "isotope": "137Ba", "quadrupole_coupling_size_MHz": 108, "highest_NQR_line_MHz": 53.8}, "Ba2": {"Vzz_1e21_V_per_m2": -8.54, "asymmetry": 0.04, "isotope": "137Ba", "quadrupole_coupling_size_MHz": 48.7, "highest_NQR_line_MHz": 24.4}, "Ba3": {"Vzz_1e21_V_per_m2": -8.62, "asymmetry": 0.04, "isotope": "137Ba", "quadrupole_coupling_size_MHz": 49.2, "highest_NQR_line_MHz": 24.6}, "Ga": {"Vzz_1e21_V_per_m2": 3.6, "asymmetry": 0.48, "isotope": "69Ga", "quadrupole_coupling_size_MHz": 14.9, "highest_NQR_line_MHz": 7.73}, "Br1": {"Vzz_1e21_V_per_m2": -5.45, "asymmetry": 0.38, "Vzz_axis": "along b", "isotope": "79Br", "quadrupole_coupling_size_MHz": 40.6, "highest_NQR_line_MHz": 20.8}, "Br2": {"Vzz_1e21_V_per_m2": -2.73, "asymmetry": 0.5, "Vzz_axis": "at 87° to its shortest bond (to Ba)", "isotope": "79Br", "quadrupole_coupling_size_MHz": 20.4, "highest_NQR_line_MHz": 10.6}, "Br3": {"Vzz_1e21_V_per_m2": -1.82, "asymmetry": 0.47, "Vzz_axis": "towards a neighbouring Ba", "isotope": "79Br", "quadrupole_coupling_size_MHz": 13.6, "highest_NQR_line_MHz": 7.05}}}, "ground_state": {"method": "r²SCAN+rVV10", "program": "dft", "energy_above_hull_meV_per_atom": 45, "magnetic_order": "none"}, "notes_on_the_results": {"notes": ["By Löwdin's projections, Br1's p orbital along the axis of Vzz holds 1.87 electrons, and the two across it 1.79 each on average; Br2's p orbital along the axis of Vzz holds 1.82 electrons, and the two across it 1.79 each on average; Br3's p orbital along the axis of Vzz holds 1.83 electrons, and the two across it 1.79 each on average. These counts move charge from anions to cations, so they compare only between sites with like neighbours, and to about 0.03 electron. In our tests an imbalance of under 0.2 electron followed the gradient poorly.", "At Ba1, Ba2, Ba3 and Ga, a coarser mesh of k-points may change the gradient by up to a quarter, or by 0.04 × 10²¹ V/m² where it is small."]}, "run_times": {"this_property": ["r²SCAN+rVV10 single point with electric field gradients, 2 runs (11 atoms): 39 s (480 k-points) and 42 s (240 k-points) on 16 vCPUs (Intel Xeon).", "r²SCAN+rVV10 single point (11 atoms, 240 k-points): 31 s on 16 vCPUs (Intel Xeon).", "Together these used 30 vCPU-minutes."]}}